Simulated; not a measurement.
{"formula": "SrMg(CO3)2", "space_group": "R-3", "property": "infrared spectrum", "method": {"name": "r²SCAN, from the harmonic vibrations at Γ and the Born charges", "program": "dft", "known_error": "In our tests of r²SCAN on 200 measured infrared and Raman lines of 41 crystals, half of the frequencies were within 1.6% and nine in ten within 7%, soft ones worst, but no intensity was compared with a measurement."}, "notes": ["By symmetry, the optical modes are 4Ag + 4Eg, seen in Raman spectra alone; and 5Au + 5Eu, seen in infrared spectra alone.", "Only a few kinds of bond are examined in naming a mode's motion, so it may also stretch others.", "The lines are at their harmonic, transverse frequencies. Stability away from Γ wasn't calculated. Intensities are areas, averaged over directions and for a mole of the formula as it's written. A relative one has the largest as 100, and is null where symmetry forbids the line. Brackets give the direction of the field that is absorbed. Only the main shares of the kinetic energy are given.", "The remaining notes are on the crystal's structure and ground state.", "The gap in r²SCAN is typically 20 to 30% too narrow, by our tests."], "values": {"infrared_active_lines": 10, "strongest_line_cm-1": 1437, "its_intensity_km_per_mol": 5198, "total_intensity_km_per_mol": 7007, "highest_polar_longitudinal_frequency_cm-1": 1579, "lines": [{"frequency_cm-1": 90, "symmetry": "Au (∥ c)", "relative_intensity": 2, "raman_active": false, "kinetic_energy": "O 64%, Sr 33%"}, {"frequency_cm-1": 112, "symmetry": "Eu (⊥ c)", "relative_intensity": 3, "raman_active": false, "kinetic_energy": "Sr 47%, O 45%"}, {"frequency_cm-1": 154, "symmetry": "Eg", "relative_intensity": null, "raman_active": true, "kinetic_energy": "O 86%", "motion": "shifts CO₃ groups"}, {"frequency_cm-1": 180, "symmetry": "Ag", "relative_intensity": null, "raman_active": true, "kinetic_energy": "O 95%", "motion": "turns CO₃ groups"}, {"frequency_cm-1": 225, "symmetry": "Eu (⊥ c)", "relative_intensity": 3, "raman_active": false, "kinetic_energy": "O 67%, Mg 16%, Sr 15%", "motion": "turns CO₃ groups"}, {"frequency_cm-1": 256, "symmetry": "Au (∥ c)", "relative_intensity": 0, "raman_active": false, "kinetic_energy": "O 60%, Sr 29%"}, {"frequency_cm-1": 292, "symmetry": "Eg", "relative_intensity": null, "raman_active": true, "kinetic_energy": "O 96%", "motion": "turns CO₃ groups"}, {"frequency_cm-1": 331, "symmetry": "Ag", "relative_intensity": null, "raman_active": true, "kinetic_energy": "O 82%, C 18%", "motion": "shifts CO₃ groups"}, {"frequency_cm-1": 353, "symmetry": "Eu (⊥ c)", "relative_intensity": 17, "raman_active": false, "kinetic_energy": "Mg 68%, O 29%", "motion": "stretches Mg–O"}, {"frequency_cm-1": 368, "symmetry": "Au (∥ c)", "relative_intensity": 5, "raman_active": false, "kinetic_energy": "Mg 81%", "motion": "stretches Mg–O"}, {"frequency_cm-1": 716, "symmetry": "Eg", "relative_intensity": null, "raman_active": true, "kinetic_energy": "O 92%", "motion": "bends CO₃ groups"}, {"frequency_cm-1": 717, "symmetry": "Eu (⊥ c)", "relative_intensity": 0, "raman_active": false, "kinetic_energy": "O 91%", "motion": "bends CO₃ groups"}, {"frequency_cm-1": 865, "symmetry": "Au (∥ c)", "relative_intensity": 3, "raman_active": false, "kinetic_energy": "C 79%, O 21%", "motion": "bends CO₃ groups"}, {"frequency_cm-1": 872, "symmetry": "Ag", "relative_intensity": null, "raman_active": true, "kinetic_energy": "C 76%, O 24%", "motion": "bends CO₃ groups"}, {"frequency_cm-1": 1111, "symmetry": "Au (∥ c)", "relative_intensity": 0, "raman_active": false, "kinetic_energy": "O 100%", "motion": "stretches C–O symmetrically"}, {"frequency_cm-1": 1111, "symmetry": "Ag", "relative_intensity": null, "raman_active": true, "kinetic_energy": "O 100%", "motion": "stretches C–O symmetrically"}, {"frequency_cm-1": 1437, "symmetry": "Eu (⊥ c)", "relative_intensity": 100, "raman_active": false, "kinetic_energy": "C 73%, O 27%", "motion": "stretches C–O antisymmetrically"}, {"frequency_cm-1": 1453, "symmetry": "Eg", "relative_intensity": null, "raman_active": true, "kinetic_energy": "C 74%, O 26%", "motion": "stretches C–O antisymmetrically"}]}, "structure": {"cell": {"a": 4.912, "c": 16.458}, "sites": [["Sr", "3a", 0, 0, 0], ["Mg", "3b", 0, 0, 0.5], ["C", "6c", 0, 0, 0.2397], ["O", "18f", 0.0469, 0.4406, 0.908]], "relaxed_in": "r²SCAN", "starting_structure": "a calculated one, made by putting other elements into a structure from the Materials Project or the Crystallography Open Database and relaxing it with the learned potential PET-OMat"}, "ground_state": {"method": "r²SCAN", "program": "dft", "energy_above_hull_meV_per_atom": 10, "magnetic_order": "none"}, "notes_on_the_results": {"notes": ["The Born charges, as means over directions and each element's atoms, are 2.49 for Sr, 2.29 for Mg, 2.18 for C and −1.52 for O. A line's dipole needn't follow from the mean Born charges, since their principal values run from 0.36 to 3.08 for C and from −2.46 to −0.82 for O."]}, "run_times": {"this_property": ["r²SCAN DFPT Γ-point phonons, permittivity and Born charges with their ground state (10 atoms, 81 k-points, further k-points of its own for the field's response): 15 s on 16 vCPUs (AMD EPYC)."]}}